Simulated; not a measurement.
{"material": "amorphous SiO₂/largely crystalline HfO₂ with an oxide layer of 50% Yb and 50% Zr, at 3.6×10¹⁴ cations/cm²", "family": "thinner and thicker dipole layers between amorphous silica and largely crystalline hafnia", "design": {"dopant": "Zr", "codopant": "Yb", "share": 50, "cations": 4}, "added_cations_1e14_per_cm2": {"Yb": 1.81, "Zr": 1.81}, "method": "Learned potentials made this structure. NEP89 quenched the two films, and PET-MAD relaxed them, and then, with every mass set to 25 u, melted the middle of the stack at 5000 K, held it at 3200 K for 4.5 ps, cooled it to 1400 K in 9 ps and then to 100 K, and relaxed it. r²SCAN in VASP at 420 eV (PAW, Γ point, dipole correction) then relaxed it for up to 12 steps, towards 0.12 eV/Å. Atoms tagged 0 stayed where the potentials put them, and those tagged 2 moved as one body. A threshold shift is the vacuum step of a blank, which is the same stack with a layer of HfO₂, less this stack's. The learned potential is poor for open 4f shells, so it melted Lu in place of Yb, and only the DFT relaxation tells the two apart. There Yb is trivalent, with its 4f electrons held in the core, so their levels are left out of the gap. Our DFT code has no PAW file of Eu, Gd or Yb with 4f in the core, so VASP calculated these cells. The undoped ones are our DFT code's. The blank's layer has as many cations as this one. What HSE06 adds to the blank is taken from a blank with eight. No cell was tested for whether bonds still join the silica to the hafnia.", "check_against_measurements": "At this dose the method failed its check. With La, Al and Y, mean shifts from the blank were 0.165 V off, where predicting no shift gives 0.166, though the three came out in the measured order. From the stack with no layer, which wasn't the check's zero, they were 0.05 V off. The measured values were interpolated or scaled from other doses, and the other elements and quantities are unchecked at this one. No measured shift was compared for Yb. No measured shift was compared for Zr.", "limits": "There is no silicon channel, gate metal or fixed charge, and the layer was put at the interface by hand. The potentials have no explicit long-range electrostatics. PET-MAD's energies favour large dipoles more than r²SCAN's do, so it probably exaggerates differences between layers. The slab's free faces can set its gap. The melt's height is fixed by an assumed volume for each oxide, which the added thickness mostly repeats.", "note": "This is one small glass. Its step scatters from glass to glass by 0.6 to 1.2 V, depending on the layer, so only the mean of many is a prediction. A state's shares are of its weight inside VASP's PAW spheres, and another division would give other shares.", "zero_of_the_shifts": "The blank only adds HfO₂ to HfO₂, which should shift nothing, yet its vacuum step lies 0.21 ± 0.05 V from that of the stack with no layer, for an unknown cause. So the zero of these shifts is unsure by about that much, and those from the blank were mostly more negative than the measured ones. This layer's mean shift is negative from the blank and positive from the stack with no layer, so the calculation doesn't show which way it moves a threshold.", "threshold_shift_of_all_cells_V": {"mean": -0.121, "standard_error": 0.069, "cells": 128, "mean_from_the_stack_with_no_layer": 0.092}, "r2SCAN": {"vacuum_step_hafnia_less_silica_eV": 0.01, "slab_gap_eV": 3.606, "highest_filled_state_shares": {"O": 0.95, "Si": 0.0, "Hf": 0.05, "Yb": 0.0, "Zr": 0.0}, "lowest_empty_state_shares": {"O": 0.58, "Si": 0.42, "Hf": 0.0, "Yb": 0.01, "Zr": 0.0}, "threshold_shift_V": -1.323, "largest_force_left_eV_per_angstrom": 0.278, "dopants": {"Yb": {"effective_coordination_number": 4.45, "oxygen_bond_angstrom": 2.117, "share_of_its_oxygens_on_Si": 0.5, "share_of_its_oxygens_on_Hf": 0.5}, "Zr": {"effective_coordination_number": 4.21, "oxygen_bond_angstrom": 2.019, "share_of_its_oxygens_on_Si": 0.25, "share_of_its_oxygens_on_Hf": 0.75}}, "Si_O_Si_bridges": 41, "oxygens_on_one_Si": 13, "O_O_bonds": 0}, "structure_from_the_learned_potentials": {"cell_angstrom": [10.5, 10.5, 28.0], "elements": "O Si O Si O O O Si Si Si Si O O O O O O O Si O O O O O O O O Si Si O O O Si Si Si Si O O O O O Si O Si Si O O Si O O O Si Si Si O O Si O O O O O O O O O O Si Si O O Si O O O O Hf O Hf O Hf O O O O O O O Hf O O O O Hf O Hf Hf Hf Hf Hf O O O O O O O O Hf Hf O O O O O O O O Hf Hf O O Hf O Hf O O Hf O Hf O Hf O O Hf O Hf O Hf Hf O Hf O O Yb O O Zr O Zr O O O Yb O", "tags": "11100011011101111000110011011101001011001111000111100000000100000100000112211211111112122112122122112222121111211122211212222222211211212212112211111111111", "positions_angstrom": [[8.981, 9.878, 12.073], [5.63, 10.018, 13.11], [6.181, 2.818, 9.597], [8.991, 2.382, 6.549], [5.299, 9.043, 7.448], [9.316, 6.219, 5.463], [6.767, 7.675, 11.276], [1.185, 1.874, 11.703], [4.609, 7.704, 8.031], [2.268, 8.828, 16.65], [8.091, 0.802, 11.975], [0.622, 0.464, 11.068], [9.418, 9.768, 7.81], [0.305, 3.189, 11.244], [7.074, 5.316, 9.872], [3.66, 5.121, 14.699], [4.457, 4.906, 9.741], [3.86, 3.095, 8.336], [1.38, 1.75, 6.908], [6.755, 5.609, 5.455], [9.744, 2.402, 16.052], [4.603, 7.77, 9.672], [10.026, 8.776, 5.462], [5.055, 3.831, 6.196], [5.993, 3.215, 14.46], [8.268, 1.408, 10.462], [8.08, 2.36, 7.903], [5.163, 7.702, 11.251], [0.511, 4.718, 10.655], [0.809, 8.514, 12.357], [10.437, 7.407, 7.66], [6.53, 0.431, 12.103], [5.292, 5.45, 6.129], [2.692, 6.386, 6.48], [2.98, 1.369, 9.398], [8.342, 5.941, 9.089], [4.609, 6.483, 12.167], [9.717, 5.349, 9.849], [0.071, 2.704, 6.821], [8.96, 0.892, 5.844], [1.832, 4.362, 9.749], [0.557, 6.935, 12.84], [1.018, 5.818, 11.718], [10.472, 9.526, 11.428], [9.948, 10.167, 6.312], [8.339, 5.241, 7.648], [8.464, 3.611, 5.63], [7.314, 1.721, 9.185], [8.496, 1.783, 13.199], [4.763, 9.051, 12.133], [5.816, 4.08, 11.881], [4.161, 2.634, 6.814], [5.199, 0.071, 7.963], [8.218, 5.172, 6.029], [0.951, 0.298, 6.31], [2.693, 2.35, 6.142], [10.4, 7.28, 6.03], [2.547, 5.174, 7.573], [3.906, 0.121, 8.941], [10.325, 8.724, 10.028], [8.208, 7.57, 8.929], [5.4, 6.366, 7.496], [3.919, 6.022, 5.446], [6.625, 0.3, 8.67], [1.715, 1.569, 8.471], [2.723, 1.861, 10.869], [4.995, 1.237, 6.837], [9.597, 8.398, 8.66], [3.162, 4.442, 8.901], [3.12, 7.67, 7.374], [1.366, 6.71, 5.628], [5.898, 4.29, 10.309], [1.308, 1.038, 17.597], [1.742, 9.757, 22.55], [1.743, 6.26, 22.554], [0.158, 2.999, 18.804], [5.232, 5.125, 13.518], [1.741, 2.757, 22.551], [7.77, 9.519, 16.087], [5.353, 6.36, 18.935], [4.704, 8.133, 18.159], [3.036, 3.065, 18.633], [2.058, 9.906, 15.533], [2.876, 2.42, 15.559], [7.928, 10.151, 18.015], [4.148, 4.51, 20.541], [6.671, 6.269, 14.348], [9.397, 4.515, 20.54], [2.893, 8.008, 22.126], [8.736, 7.785, 16.331], [0.722, 4.742, 16.717], [9.401, 8.007, 20.541], [8.553, 5.817, 17.896], [2.89, 1.008, 22.123], [6.668, 1.01, 20.737], [9.309, 3.961, 17.42], [0.307, 9.758, 21.021], [5.558, 6.259, 21.025], [4.714, 4.496, 18.383], [9.918, 7.69, 18.106], [9.394, 1.014, 20.538], [1.422, 4.51, 20.736], [9.434, 9.762, 22.489], [9.432, 2.762, 22.49], [8.211, 2.304, 18.118], [9.435, 6.259, 22.496], [6.228, 8.057, 16.849], [0.482, 6.202, 18.971], [2.29, 5.997, 15.769], [7.187, 6.166, 16.395], [6.672, 4.511, 20.735], [1.315, 1.751, 13.249], [6.865, 1.122, 16.01], [5.469, 9.853, 18.918], [4.144, 1.009, 20.54], [6.994, 6.259, 22.554], [4.184, 9.76, 22.498], [4.636, 0.394, 13.994], [6.503, 1.11, 18.182], [8.139, 1.01, 22.122], [3.085, 5.492, 17.695], [4.184, 6.257, 22.494], [8.144, 8.008, 22.125], [1.427, 8.009, 20.735], [2.89, 4.507, 22.125], [6.991, 2.761, 22.552], [6.674, 8.008, 20.736], [5.554, 2.76, 21.024], [6.993, 9.758, 22.551], [9.764, 0.821, 17.936], [9.556, 10.416, 16.088], [5.555, 9.758, 21.026], [5.789, 4.827, 16.807], [9.49, 6.762, 13.02], [0.305, 2.76, 21.022], [10.43, 9.556, 18.816], [8.142, 4.51, 22.124], [1.419, 1.009, 20.734], [1.564, 4.48, 18.524], [0.307, 6.26, 21.025], [5.673, 2.786, 18.966], [7.925, 2.543, 14.955], [4.149, 8.015, 20.544], [4.181, 2.759, 22.493], [7.711, 7.651, 13.052], [1.028, 7.772, 16.896], [1.366, 6.692, 14.2], [4.652, 1.873, 15.276], [2.944, 9.378, 18.078], [3.047, 1.032, 18.481], [3.467, 7.702, 16.36], [4.626, 1.132, 17.223], [8.216, 4.401, 15.721], [1.125, 1.267, 15.28], [6.792, 9.332, 14.139]]}, "structure_after_r2SCAN": {"cell_angstrom": [10.5, 10.5, 28.0], "elements": "O Si O Si O O O Si Si Si Si O O O O O O O Si O O O O O O O O Si Si O O O Si Si Si Si O O O O O Si O Si Si O O Si O O O Si Si Si O O Si O O O O O O O O O O Si Si O O Si O O O O Hf O Hf O Hf O O O O O O O Hf O O O O Hf O Hf Hf Hf Hf Hf O O O O O O O O Hf Hf O O O O O O O O Hf Hf O O Hf O Hf O O Hf O Hf O Hf O O Hf O Hf O Hf Hf O Hf O O Yb O O Zr O Zr O O O Yb O", "tags": "11100011011101111000110011011101001011001111000111100000000100000100000112211211111112122112122122112222121111211122211212222222211211212212112211111111111", "positions_angstrom": [[8.942, 9.95, 12.041], [5.507, 10.134, 12.956], [6.168, 2.83, 9.593], [8.991, 2.382, 6.549], [5.299, 9.043, 7.448], [9.316, 6.219, 5.463], [6.673, 7.752, 11.274], [1.14, 1.942, 11.621], [4.609, 7.704, 8.031], [2.093, 8.969, 16.401], [8.027, 0.858, 11.921], [0.567, 0.542, 10.98], [9.418, 9.768, 7.81], [0.26, 3.263, 11.195], [7.085, 5.314, 9.876], [3.478, 5.208, 14.537], [4.469, 4.928, 9.695], [3.86, 3.095, 8.336], [1.38, 1.75, 6.908], [6.755, 5.609, 5.455], [9.548, 2.565, 15.929], [4.548, 7.783, 9.644], [10.026, 8.776, 5.462], [5.055, 3.831, 6.196], [5.829, 3.348, 14.368], [8.289, 1.454, 10.422], [8.08, 2.36, 7.903], [5.069, 7.757, 11.224], [0.518, 4.773, 10.607], [0.79, 8.62, 12.314], [10.437, 7.407, 7.66], [6.463, 0.481, 11.934], [5.292, 5.45, 6.129], [2.692, 6.386, 6.48], [2.985, 1.378, 9.396], [8.342, 5.941, 9.089], [4.478, 6.542, 12.099], [9.736, 5.386, 9.796], [0.071, 2.704, 6.821], [8.96, 0.892, 5.844], [1.834, 4.354, 9.731], [0.488, 7.023, 12.668], [1.074, 5.922, 11.592], [10.436, 9.611, 11.386], [9.948, 10.167, 6.312], [8.339, 5.241, 7.648], [8.464, 3.611, 5.63], [7.3, 1.733, 9.174], [8.367, 1.855, 13.144], [4.638, 9.143, 12.013], [5.748, 4.144, 11.867], [4.161, 2.634, 6.814], [5.199, 0.071, 7.963], [8.218, 5.172, 6.029], [0.951, 0.298, 6.31], [2.693, 2.35, 6.142], [10.4, 7.28, 6.03], [2.547, 5.174, 7.573], [3.906, 0.121, 8.941], [10.311, 8.758, 10.017], [8.208, 7.57, 8.929], [5.4, 6.366, 7.496], [3.919, 6.022, 5.446], [6.625, 0.3, 8.67], [1.715, 1.569, 8.471], [2.7, 1.908, 10.848], [4.995, 1.237, 6.837], [9.597, 8.398, 8.66], [3.162, 4.442, 8.901], [3.12, 7.67, 7.374], [1.366, 6.71, 5.628], [5.89, 4.31, 10.298], [1.077, 1.173, 17.406], [1.53, 9.922, 22.282], [1.531, 6.425, 22.286], [-0.026, 3.144, 18.594], [5.119, 5.226, 13.463], [1.528, 2.922, 22.282], [7.584, 9.697, 15.934], [5.169, 6.519, 18.686], [4.508, 8.296, 17.941], [2.849, 3.227, 18.371], [1.876, 10.057, 15.293], [2.674, 2.531, 15.436], [7.739, 10.326, 17.841], [3.935, 4.675, 20.272], [6.556, 6.412, 14.205], [9.184, 4.68, 20.271], [2.681, 8.173, 21.857], [8.546, 7.945, 16.037], [0.538, 4.883, 16.521], [9.188, 8.172, 20.273], [8.371, 6.037, 17.706], [2.677, 1.173, 21.854], [6.456, 1.175, 20.469], [9.112, 4.148, 17.274], [0.095, 9.923, 20.752], [5.346, 6.424, 20.756], [4.516, 4.664, 18.138], [9.743, 7.854, 17.858], [9.181, 1.179, 20.27], [1.21, 4.675, 20.468], [9.221, 9.927, 22.22], [9.219, 2.927, 22.222], [7.993, 2.494, 17.931], [9.223, 6.424, 22.228], [6.055, 8.232, 16.668], [0.283, 6.362, 18.72], [2.13, 6.105, 15.601], [6.998, 6.355, 16.24], [6.46, 4.676, 20.466], [1.235, 1.83, 13.162], [6.695, 1.262, 15.844], [5.277, 9.996, 18.682], [3.931, 1.174, 20.272], [6.782, 6.424, 22.285], [3.972, 9.925, 22.23], [4.507, 0.559, 13.777], [6.304, 1.272, 18.007], [7.927, 1.175, 21.854], [2.882, 5.677, 17.524], [3.972, 6.422, 22.225], [7.931, 8.174, 21.856], [1.215, 8.174, 20.466], [2.677, 4.672, 21.856], [6.779, 2.926, 22.283], [6.462, 8.173, 20.468], [5.342, 2.926, 20.756], [6.781, 9.923, 22.283], [9.553, 1.002, 17.778], [9.364, 10.581, 15.912], [5.343, 9.923, 20.757], [5.554, 5.038, 16.556], [9.415, 6.819, 12.648], [0.092, 2.925, 20.753], [10.234, 9.71, 18.59], [7.929, 4.675, 21.856], [1.206, 1.174, 20.465], [1.38, 4.631, 18.308], [0.094, 6.425, 20.756], [5.465, 2.964, 18.712], [7.747, 2.692, 14.848], [3.937, 8.18, 20.275], [3.969, 2.924, 22.224], [7.693, 7.768, 12.998], [0.845, 7.934, 16.672], [1.151, 6.768, 14.088], [4.453, 1.996, 15.107], [2.772, 9.547, 17.814], [2.829, 1.198, 18.253], [3.289, 7.836, 16.12], [4.457, 1.264, 17.03], [8.01, 4.554, 15.608], [0.892, 1.399, 15.165], [6.651, 9.471, 14.0]]}, "run_times": ["melt and quench of 2 cells with the learned potential PET-MAD, 64 runs (155 atoms): 2,494 to 3,785 s each on 4 vCPUs (AMD EPYC, Intel Xeon).", "r²SCAN relaxation in VASP, 128 runs (155 atoms): 905 to 5,719 s each on 16 vCPUs (AMD EPYC, Intel Xeon).", "HSE06 single point in VASP, 4 runs (155 atoms): 1,157 to 1,692 s each on 16 vCPUs (AMD EPYC, Intel Xeon)."]}